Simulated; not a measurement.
{"material": "amorphous In₆₂Hf₃₀Sn₈ oxide", "nominal_atomic_percent": {"Hf": 11.15, "In": 23.05, "O": 62.83, "Sn": 2.97}, "how_its_cells_were_made": "The learned potential PET-MAD-S 1.6 cooled 6 melts of about 99 atoms (starting temperature 3700 to 4400 K) at 80 to 250 K/ps, with its pressure corrected to DFT's, to 45% of their starting temperature, and then to 300 K in a few ps. VASP, in r²SCAN+rVV10 without spin, then relaxed each glass's atoms and volume at 0 K. Springs kept the hot anions from pairing. So fast a quench leaves more disorder than a real glass has, and the composition may really crystallise or unmix.", "remarks": ["Some of these results are doubtful; see the notes after them."], "cells": 4, "density": {"method": "The volume that VASP's r²SCAN+rVV10 gave after the learned potential's quench.", "known_error": "It was 4% from the measured density (root mean square) in 45 oxide glasses and dense films.", "g_per_cm3": 7.6}, "thermal_conductivity": {"method": "Calculated by the harmonic theory of Allen and Feldman, in r²SCAN+rVV10 without spin, by our plane-wave PAW DFT code. That relaxed each cell's atoms again at its volume, to 0.003 eV/Å, and found its force constants by perturbation theory, at 500 eV and Γ. They were interpolated to 4×4×4 wavevectors, with the long-ranged forces of the Born charges. A mode's diffusivity sums its couplings to the others by the heat flux, and we gave that sum's delta function a Gaussian's standard deviation of 0.99 to 1.1 meV, which is four spacings of the lower half of the modes. The modes have Bose–Einstein statistics, and the structure is frozen at every temperature. Anharmonicity, the long free paths of sound waves, any electrons' heat and a film's interfaces are left out.", "known_error": "It usually reads low, and it failed its check on films. For about 55 bulk oxide glasses at room temperature, it gave a median 0.8 of the measured value, and 0.65 to 1.1 for eight in ten. About a quarter of those were measured as diffusivities, which we multiplied by our own heat capacities. For 19 oxide and nitride films the median was 0.8 too, but that range was 0.5 to 1.6, and it predicted the changes between one laboratory's films no better than assuming none. In–Zn and In–Ga–Zn oxides read 0.45 to 0.75, and no oxide of Hf or Zr could be checked. Other temperatures are nearly unchecked, and the cold values can be much lower still, as Si₃N₄'s was at 100 K.", "numerical_tests": "In tests on three to fourteen oxide cells each, other k-points, a higher cutoff or HSE06 moved the value at 300 K by under 2%. Twice the atoms moved Al₂O₃'s by 2%, and SiO₂'s by −1 ± 8%. VASP's force constants, with our own sum, agreed within 3% in two cells.", "cautions": ["Some of these results are doubtful; see the notes after them."], "at_300_k_w_per_m_k": 0.826, "its_standard_error_over_the_cells": 0.02, "by_cell_at_300_k_w_per_m_k": {"1": 0.852, "2": 0.787, "3": 0.804, "4": 0.86}, "thermal_diffusivity_at_300_k_mm2_per_s": 0.333, "by_temperature_w_per_m_k": {"100 K": 0.443, "150 K": 0.593, "200 K": 0.7, "250 K": 0.774, "300 K": 0.826, "400 K": 0.888, "500 K": 0.921, "600 K": 0.941}, "notes_on_the_results": {"cautions": ["In cell 4, the Bragg reflections are near or over our limit for a glass, so there may be some crystalline order."]}}, "minimum_thermal_conductivity": {"method": "Cahill and Pohl's formula, for comparison, with the speeds of sound from Voigt's averages of VASP's r²SCAN+rVV10 elastic constants. For those a learned potential proposed how the ions follow a strain.", "known_error": "For about 75 oxides and nitrides, the value at 300 K was a median 1.0 times the measured one, and 0.7 to 1.6 for eight in ten. Such cells' Young's moduli average about a fifth under the measured ones, so the speeds are probably a tenth low.", "longitudinal_and_transverse_speeds_km_per_s": [4.93, 2.48], "at_300_k_w_per_m_k": 0.89, "at_high_temperature_w_per_m_k": 0.99}, "thermodynamics": {"method": "Our harmonic sums over the same r²SCAN+rVV10 modes of our DFT code, at constant volume.", "known_error": "They weren't checked against measurements. They leave out anharmonicity, expansion, the glass transition and the configurational entropy.", "heat_capacity_j_per_g_k": {"100 K": 0.146, "150 K": 0.212, "200 K": 0.263, "250 K": 0.3, "300 K": 0.326, "400 K": 0.359, "500 K": 0.377, "600 K": 0.388}, "vibrational_entropy_at_300_k_j_per_k_and_mole_of_atoms": 21.8, "zero_point_energy_mev_per_atom": 62.6}, "vibrations": {"method": "Our sums over the same harmonic r²SCAN+rVV10 modes and Allen–Feldman diffusivities of our DFT code, with the cells pooled. A participation ratio is 1 where all atoms share a mode's energy equally.", "known_error": "They weren't checked against measurements. In four cells of various glasses, VASP's wavenumbers agreed within about 5 cm⁻¹ (root mean square). So small a cell describes the lowest band poorly, and overstates a localised mode's participation ratio.", "columns": ["per cent of the modes", "their mean diffusivity in mm²/s", "per cent of the conductivity at 300 K", "their mean participation ratio at Γ", "per cent of the infrared intensity at Γ, by the Born charges of every cell"], "by_wavenumber_per_cm": {"0 to 50": [1.9, 0.815, 6.0, 0.21, 0.1], "50 to 100": [9.4, 0.459, 16.4, 0.28, 1.0], "100 to 150": [11.8, 0.409, 18.0, 0.31, 1.8], "150 to 200": [9.9, 0.368, 13.2, 0.36, 3.8], "200 to 250": [8.9, 0.272, 8.5, 0.37, 6.5], "250 to 300": [6.8, 0.244, 5.5, 0.36, 10.8], "300 to 350": [6.3, 0.265, 5.3, 0.31, 12.3], "350 to 400": [6.5, 0.292, 5.6, 0.28, 16.7], "400 to 450": [7.0, 0.309, 5.9, 0.29, 15.3], "450 to 500": [7.2, 0.289, 5.3, 0.29, 10.3], "500 to 550": [6.2, 0.264, 3.8, 0.29, 7.0], "550 to 600": [5.5, 0.247, 2.9, 0.24, 5.6], "600 to 650": [4.5, 0.233, 2.0, 0.21, 3.3], "650 to 700": [3.8, 0.171, 1.1, 0.15, 2.4], "700 to 750": [2.8, 0.094, 0.4, 0.1, 1.9], "750 to 800": [1.2, 0.046, 0.1, 0.06, 0.8], "800 to 850": [0.3, 0.023, 0.0, 0.02, 0.4]}}, "dielectric_response": {"method": "Perturbation theory in r²SCAN+rVV10 by our DFT code, on a shifted 2×2×2 mesh, with the ions' part from the harmonic modes at Γ. One soft mode can dominate that part in a cell, so these are medians over every cell.", "known_error": "These weren't themselves checked against measurements. In 356 oxide cells both constants were a median 2% above those of a method in VASP, whose static constant erred by about 25% against measured oxides. That one was 1.6 to 1.8 times too high for five of nine films with much La or Zr, and only 0.4 to 0.6 of the four highest measured constants, those of Nb₂O₅, SrTa₂O₆, LaLuO₃ and a bismuth borate.", "electronic_dielectric_constant": 4.34, "static_dielectric_constant": 16.2, "mean_born_charges_e": {"Hf": 4.89, "In": 3.33, "O": -2.29, "Sn": 4.06}}, "notes_on_the_results": {"remarks": ["1 of the 6 melts showed Bragg peaks at first, and ended amorphous only when cooled again, faster.", "1 of the 6 melts ended with crystallites or stacked layers, and is left out.", "One melt gave no relaxation. The relaxation stalled."]}, "run_times": ["r²SCAN+rVV10 relaxation, perturbation theory with a field and Allen–Feldman sums in our DFT code, 4 runs (97 to 102 atoms): 702 to 1,075 s each on 16 vCPUs (AMD EPYC, Intel Xeon)."]}